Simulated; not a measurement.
{"formula": "Cs2TlIrCl6", "space_group": "Fm-3m", "property": "Mössbauer parameters", "of": {"nucleus": "193Ir"}, "method": {"name": "r²SCAN+rVV10", "program": "dft", "known_error": "In our tests its isomer shifts missed 7 measured ones by 0.12 mm/s on average, of a range of 2.5, but none was in an alloy."}, "notes": ["The parameters are for atoms at rest. They are calculated with harder PAW data than usual. Velocities are for the γ ray of 73 keV.", "The isomer shift is against Ir metal, from the density at the nucleus by a straight line that is fitted to the measured shifts of 7 sites. So few sites make the known error itself unsure, and five of them are complex ions, which we calculated in salts of our own choice.", "The values leave out spin–orbit coupling.", "The remaining notes are on the crystal's structure and ground state.", "In our tests on compounds of Rh, Ir, Pd, Pt or Au with oxygen or a halogen, the gap in r²SCAN+rVV10 was typically 30 to 50% narrower than HSE06's, which may itself be too wide.", "With spin–orbit coupling a gap in r²SCAN+rVV10 is usually too narrow, so it needn't be nearer the real one than the gap without."], "structure": {"cell": {"a": 10.602}, "sites": [["Cs", "8c", 0.25, 0.25, 0.25], ["Tl", "4a", 0, 0, 0], ["Ir", "4b", 0.5, 0.5, 0.5], ["Cl", "24e", 0.278, 0, 0]], "relaxed_in": "r²SCAN+rVV10", "starting_structure": "a calculated one from the Open Quantum Materials Database"}, "values": {"sites": {"Ir": {"isomer_shift_mm_per_s": -2.03, "quadrupole_splitting_mm_per_s": 0}}}, "ground_state": {"method": "r²SCAN+rVV10", "program": "dft", "energy_above_hull_meV_per_atom": 0, "magnetic_order": "none"}, "notes_on_the_results": {"notes": ["By Löwdin's projections, Ir's d orbitals hold 7.68 electrons. These counts move charge from anions to cations, so they compare only between sites with like neighbours, and to about 0.03 electron."]}, "run_times": {"this_property": ["r²SCAN+rVV10 single point with electric field gradients (10 atoms, 5×5×5 k-mesh, 800 eV cutoff): 34 s on 4 vCPUs (Intel Xeon).", "r²SCAN+rVV10 single point (10 atoms, 5×5×5 k-mesh): 14 s on 4 vCPUs (Intel Xeon).", "Together these used 3.2 vCPU-minutes."]}}